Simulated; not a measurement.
{"formula": "Cs4RbNp3O12", "space_group": "I4/mmm", "property": "orbital make-up of the electronic states", "method": {"name": "r²SCAN+U (U = 1 eV on Np), with Löwdin's projections of the states", "program": "dft", "known_error": "We haven't tested it with a U on an f shell, and without a U another choice of orbitals often changes a share by 10 to 60% of itself, and typically moves a centre by 0.1 eV, or by 0.3 for an early metal's d and 0.7 for a metal's p."}, "notes": ["The DFT code projects the states on free atoms' orbitals, made orthogonal by Löwdin's method, and our own script averages over energy, so counts and shares are approximate.", "A shell's centre is the mean energy of the middle 80% of its filled states, over all its element's atoms, and its marks are the means around their 10% and 90% points. Its count includes its share of the bonds, so a formally empty shell has one too.", "What a shell has below the lowest energy that is counted, as in the 2s bands of N, O and F, is left out, so its count can be short.", "Energies are from the valence-band top, and states are counted down to −12 eV, or −17 for Cs 5p and Rb 4p. A shell may have gaps between its marks, so its centre is a mean and needn't be a level. Weight in a distant band can pull a mark far out, and the centre too.", "The U lowers the filled states of the shell that it acts on and raises the empty ones, so these figures depend on its size.", "In reality the 5f states of Np are much changed by spin–orbit coupling and by correlation, which are left out, so their figures are only a rough guide.", "The shares of the highest filled and the lowest empty state are means over any states that are degenerate with them. Those within 0.3 eV can differ, since a flatter band nearby can outweigh that state.", "The rest of the states lies in shells that aren't named, such as most elements' outer s, or in no orbital, as between the atoms. Most metals' empty p shells aren't projected on, so their neighbours' counts and shares take in part of that weight.", "The empty d shell of Cs isn't projected on, so the other atoms' shares take in part of that weight.", "The d shell of Np is wide enough to take in part of the neighbours' states, so its weight in the filled states can be too high.", "These states are calculated without spin–orbit coupling, which would split Cs 5p and Rb 4p.", "The remaining notes are on the crystal's structure and ground state.", "The ground state's moments on neptunium are the spins alone, without the orbital moments that spin–orbit coupling brings. The real moments on neptunium, and their order, may be quite different, or they may vanish.", "With spin–orbit coupling a gap in r²SCAN+U is usually too narrow, so it needn't be nearer the real one than the gap without.", "r²SCAN+U can choose the wrong magnetic order, or give one to a crystal that really has none.", "With a U, an order of the f orbitals can distort a crystal far more than it really does."], "caution": "The crystal's structure or ground state is in some doubt; see the notes after the results.", "structure": {"cell": {"a": 9.004, "c": 8.965}, "sites": [["Cs", "8f", 0.25, 0.25, 0.25], ["Rb", "2a", 0, 0, 0], ["Np", "2b", 0, 0, 0.5], ["Np", "4c", 0, 0.5, 0], ["O", "4d", 0, 0.5, 0.25], ["O", "4e", 0, 0, 0.2955], ["O", "8i", 0.2972, 0, 0], ["O", "8j", 0.2598, 0.5, 0]], "relaxed_in": "r²SCAN+U (U = 1 eV on Np)", "starting_structure": "a calculated one from the Alexandria database"}, "values": {"filled_shells": {"Cs 5p": {"electrons_per_atom": 5.9, "centre_eV": -6.48, "lower_mark_eV": -6.8, "upper_mark_eV": -4.9}, "Rb 4p": {"electrons_per_atom": 5.9, "centre_eV": -9.22, "lower_mark_eV": -9.4, "upper_mark_eV": -8.4}, "Np 6d": {"electrons_per_atom": 1.7, "centre_eV": -3.23, "lower_mark_eV": -5.9, "upper_mark_eV": -1.4}, "Np 5f": {"electrons_per_atom": 3.6, "centre_eV": -1.7, "lower_mark_eV": -3.0, "upper_mark_eV": -0.3}, "O 2p": {"electrons_per_atom": 4.6, "centre_eV": -2.08, "lower_mark_eV": -3.7, "upper_mark_eV": -0.3}}, "shares_within_0.3_eV_of_the_valence_band_top_percent": {"O 2p": 85, "Np 5f": 9, "Np 6d": 1, "the rest": 6}, "shares_within_0.3_eV_of_the_conduction_band_bottom_percent": {"Np 5f": 98, "O 2p": 1, "the rest": 1}, "shares_of_the_highest_filled_state_percent": {"O 2p": 85, "Np 5f": 5, "the rest": 10}, "shares_of_the_lowest_empty_state_percent": {"Np 5f": 100}}, "ground_state": {"method": "r²SCAN+U", "program": "dft", "energy_above_hull_meV_per_atom": 28, "magnetic_order": "antiferromagnetic"}, "notes_on_the_results": {"notes": ["The highest energy at which Cs 5p holds most of the states is −6.12 eV, and the next band begins 1.95 eV above that. The highest energy at which Rb 4p holds most of the states is −9.02 eV, and the next band begins 1.95 eV above that.", "The remaining notes are on the crystal's structure and ground state.", "The crystal's relaxation began in space group Im-3m with 20 atoms in the primitive cell, and didn't keep that symmetry.", "The electrons with a U may settle in several states, and this is the lowest that a search found in this cell."]}, "run_times": {"this_property": ["r²SCAN+U single point with density of states (20 atoms, 4×4×4 k-mesh, 9×9×9 k-mesh for the density of states, spin-polarised): 1.8 min on 16 vCPUs (Intel Xeon)."]}}